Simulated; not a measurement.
{"formula": "CeMgPa2O8", "space_group": "I-4m2", "property": "electric field gradients and quadrupole couplings", "method": {"name": "r²SCAN", "program": "dft", "known_error": "In our tests on 74 crystals, 83 quadrupole couplings of various elements lay typically 10% from the measured ones, and within 25% four times in five, though small ones can be far off."}, "notes": ["The gradients are for atoms at rest. Vzz is the tensor's principal value of largest size. A coupling is the size of eQVzz/h, for the isotope's tabulated quadrupole moment Q (Stone, IAEA, INDC(NDS)-0833, 2021). A site's number counts its element's sites in the structure's order. The gradients are calculated with harder PAW data than usual, which can change the gradients at elements other than Pa by about a tenth.", "Spin–orbit coupling is left out, which can move the gradients at and beside Ce and Pa. In our tests it moved some heavy elements' by next to nothing, and Bi's in Bi₂Se₃ by over half.", "The remaining notes are on the crystal's structure and ground state.", "Few compounds of Pa have been made, so a missing competing phase is likelier than usual.", "Where empty 5f levels set the gap, that in r²SCAN can be far narrower than a hybrid functional's, and we haven't tested it against measurement."], "structure": {"cell": {"a": 5.328, "c": 10.637}, "sites": [["Ce", "2a", 0, 0, 0], ["Mg", "2c", 0, 0.5, 0.25], ["Pa", "2b", 0, 0, 0.5], ["Pa", "2d", 0, 0.5, 0.75], ["O", "16j", 0.2427, 0.2489, 0.6255]], "relaxed_in": "r²SCAN", "starting_structure": "a calculated one from the Alexandria database"}, "values": {"sites": {"Ce": {"Vzz_1e21_V_per_m2": 0.7, "asymmetry": 0.0}, "Mg": {"Vzz_1e21_V_per_m2": 0.044, "asymmetry": 0.0, "isotope": "25Mg", "quadrupole_coupling_size_MHz": 0.212, "highest_NQR_line_MHz": 0.064}, "Pa1": {"Vzz_1e21_V_per_m2": -5.4, "asymmetry": 0.0, "Vzz_axis": "along c"}, "Pa2": {"Vzz_1e21_V_per_m2": 0.56, "asymmetry": 0.0, "Vzz_axis": "along c"}, "O": {"Vzz_1e21_V_per_m2": -0.59, "asymmetry": 0.54, "isotope": "17O", "quadrupole_coupling_size_MHz": 0.365, "highest_NQR_line_MHz": 0.104}}}, "ground_state": {"method": "r²SCAN", "program": "dft", "energy_above_hull_meV_per_atom": 2, "magnetic_order": "none"}, "run_times": {"this_property": ["r²SCAN single point with electric field gradients (12 atoms, 245 k-points, 800 eV cutoff): 88 s on 4 vCPUs (Intel Xeon)."]}}